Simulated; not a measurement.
{"series": "Crystals in F-43m with 4+6+6 La, 4 Mg and 4 X in the primitive cell: Hall coefficients", "what_changes": "the element X, and at times its site or the structure's type", "about": "These values are gathered from the members' own records, and the series may have further members that aren't given here. A pair of members is compared in the methods that have both. The methods disagree on it if two put it in opposite orders, each by more than any stated margin, and it's otherwise too close to tell if one is within that margin. Signs are counted likewise. A percentage is null where the mean size is within the margin. Agreement between methods doesn't show that they're right.", "quantities": [{"quantity": "the mean weak-field Hall coefficient at 295 K, for equal mean free paths, in 1e-10 m³/C", "methods_and_checks": ["Plane-wave PAW DFT, on perfect crystals at zero pressure, some of which may really be disordered, or stable only at another pressure or temperature. The main method is r²SCAN. Every method takes the main one's 0 K lattice. The transport is semiclassical, and the scattering isn't calculated: all states are assumed to have equal paths. The mean is a third of the Hall tensor's trace, and is negative for electrons. Our Hall coefficients missed their lab check, which was fixed beforehand for equal paths. In 15 nonmagnetic compounds at room temperature, two of them silicides and none an aluminide, the main method's differed from the measured ones by a median 59%, with one sign wrong, and 5 of 14 elements' signs were wrong too. For equal times the compounds' differed by 57%, with no sign wrong. With the phonons' own scattering they differed by 39%, with no sign wrong, in the 14 that gave a value. Most of the measurements are of films or were read off figures, and three doubtful ones were left out. Other studies of three of our worst misses, which we looked for only afterwards, differ from those used by up to tenfold and lie nearer to ours, so these figures may overstate our errors up to twofold."], "members": [{"member": "La4MgCo (F-43m)"}, {"member": "La4MgIr (F-43m)", "note": "In HSE06 the program warned of a possible lower state, with a gap or unpaired spins, though true metals can get that warning too. None was searched for. In r²SCAN its bands' parts of the mean Hall coefficient for equal paths nearly cancel, so unequal scattering could change even its sign. In LAK and r²SCAN with spin–orbit coupling the Hall tensor's terms change sharply with energy, which our row of energies may not resolve, so at 295 K it may be 10% off or more.", "r²SCAN": -4.17, "PBEsol": -2.46, "LAK": -3.88, "HSE06": -0.131, "r²SCAN with spin–orbit coupling": -4.57}]}, {"quantity": "the mean weak-field Hall coefficient at 295 K, for equal relaxation times, in 1e-10 m³/C", "methods_and_checks": ["Plane-wave PAW DFT, on perfect crystals at zero pressure, some of which may really be disordered, or stable only at another pressure or temperature. The main method is r²SCAN. Every method takes the main one's 0 K lattice. The transport is semiclassical, and the scattering isn't calculated: all states are assumed to have equal times. The mean is a third of the Hall tensor's trace, and is negative for electrons. Our Hall coefficients missed their lab check, which was fixed beforehand for equal paths. In 15 nonmagnetic compounds at room temperature, two of them silicides and none an aluminide, the main method's differed from the measured ones by a median 59%, with one sign wrong, and 5 of 14 elements' signs were wrong too. For equal times the compounds' differed by 57%, with no sign wrong. With the phonons' own scattering they differed by 39%, with no sign wrong, in the 14 that gave a value. Most of the measurements are of films or were read off figures, and three doubtful ones were left out. Other studies of three of our worst misses, which we looked for only afterwards, differ from those used by up to tenfold and lie nearer to ours, so these figures may overstate our errors up to twofold."], "members": [{"member": "La4MgCo (F-43m)"}, {"member": "La4MgIr (F-43m)", "note": "In HSE06 the program warned of a possible lower state, with a gap or unpaired spins, though true metals can get that warning too. None was searched for. In r²SCAN its bands' parts of the mean Hall coefficient for equal paths nearly cancel, so unequal scattering could change even its sign. In LAK and r²SCAN with spin–orbit coupling the Hall tensor's terms change sharply with energy, which our row of energies may not resolve, so at 295 K it may be 10% off or more.", "r²SCAN": -16.6, "PBEsol": -9.43, "LAK": -21.2, "HSE06": -16.2, "r²SCAN with spin–orbit coupling": -19.2}]}, {"quantity": "the transverse magnetoresistance at 295 K, in 10 T and for a path of 10 nm, in %", "methods_and_checks": ["Plane-wave PAW DFT, on perfect crystals at zero pressure, some of which may really be disordered, or stable only at another pressure or temperature. The main method is r²SCAN. Every method takes the main one's 0 K lattice. The transport is semiclassical, and the scattering isn't calculated: all states are assumed to have equal paths. It's a mean over three axes at right angles, and has no lab check."], "members": [{"member": "La4MgCo (F-43m)"}, {"member": "La4MgIr (F-43m)", "note": "In HSE06 the program warned of a possible lower state, with a gap or unpaired spins, though true metals can get that warning too. None was searched for.", "r²SCAN": 3.0, "PBEsol": 3.2, "LAK": 3.5, "HSE06": 3.6, "r²SCAN with spin–orbit coupling": 3.4}]}]}